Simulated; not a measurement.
{"formula": "Ca2LaSbN", "space_group": "P4/mmm", "property": "electric field gradients and quadrupole couplings", "method": {"name": "r²SCAN", "program": "dft", "known_error": "In our tests on 74 crystals, 83 quadrupole couplings of various elements lay typically 10% from the measured ones, and within 25% four times in five, though small ones can be far off."}, "notes": ["The gradients are for atoms at rest. Vzz is the tensor's principal value of largest size. A coupling is the size of eQVzz/h, for the isotope's tabulated quadrupole moment Q (Stone, IAEA, INDC(NDS)-0833, 2021).", "Spin–orbit coupling is left out, which can move the gradients at and beside Sb. In our tests it moved some heavy elements' by next to nothing, and Bi's in Bi₂Se₃ by over half."], "caution": "Some of these results are doubtful; see the notes after them.", "values": {"sites": {"Ca": {"Vzz_1e21_V_per_m2": -7.94, "asymmetry": 0.06, "isotope": "43Ca", "quadrupole_coupling_size_MHz": 7.83, "highest_NQR_line_MHz": 1.68}, "La": {"Vzz_1e21_V_per_m2": -31.7, "asymmetry": 0.0, "isotope": "139La", "quadrupole_coupling_size_MHz": 158, "highest_NQR_line_MHz": 33.9}, "Sb": {"Vzz_1e21_V_per_m2": 6.14, "asymmetry": 0.0, "Vzz_axis": "along c", "isotope": "121Sb", "quadrupole_coupling_size_MHz": 80.6, "highest_NQR_line_MHz": 24.2}, "N": {"Vzz_1e21_V_per_m2": -2.91, "asymmetry": 0.0, "isotope": "14N", "quadrupole_coupling_size_MHz": 1.44, "highest_NQR_line_MHz": 1.08}}}, "structure": {"cell": {"a": 4.901, "c": 5.013}, "sites": [["Ca", "2e", 0, 0.5, 0.5], ["La", "1a", 0, 0, 0], ["Sb", "1c", 0.5, 0.5, 0], ["N", "1b", 0, 0, 0.5]], "relaxed_in": "r²SCAN", "starting_structure": "a calculated one from the Alexandria database"}, "ground_state": {"method": "r²SCAN", "program": "dft", "energy_above_hull_meV_per_atom": 58, "magnetic_order": "none"}, "notes_on_the_results": {"notes": ["By Löwdin's projections, Sb's p orbital along the axis of Vzz holds 1.36 electrons, and the two across it 1.33 each on average. These counts move charge from anions to cations, so they compare only between sites with like neighbours, and to about 0.03 electron. In our tests an imbalance of under 0.2 electron followed the gradient poorly.", "At Ca, La and N, a coarser mesh of k-points may change the gradient by up to a quarter, or by 0.04 × 10²¹ V/m² where it is small."]}, "run_times": {"this_property": ["r²SCAN single point with electric field gradients, 2 runs (5 atoms): 21 s (1,458 k-points) and 34 s (3,168 k-points) on 4 vCPUs (AMD EPYC).", "r²SCAN single point (5 atoms, 686 k-points): 9 s on 4 vCPUs (AMD EPYC).", "Together these used 4.3 vCPU-minutes."]}}